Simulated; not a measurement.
{"formula": "LaHPo", "space_group": "P-6m2", "property": "spin–orbit splittings at the band edges", "method": {"name": "r²SCAN with spin–orbit coupling", "program": "dft", "known_error": "In our tests on 11 semiconductors with no atom heavier than tellurium, r²SCAN's split-off energies were typically 5% under the measured ones (in Carrier and Wei, arXiv:cond-mat/0403409), while its gaps are usually too narrow, and its spin splittings have had only one test against measurement (Sakano et al., arXiv:1205.3005)."}, "notes": ["The bands, and so the gap, were made self-consistent with spin–orbit coupling, with no atom moved.", "Coordinates of k are in the reciprocal axes of the conventional cell.", "The remaining notes are on the crystal's structure and ground state.", "Nearly all the compounds of Po from which the hull is built are copies of like elements' compounds, so a missing competing phase is likelier than usual.", "Without spin–orbit coupling, the gap in r²SCAN of a compound of Pb, Bi or Po can be far wider than the real one, as it is in PbTe and Bi₂Te₃.", "With spin–orbit coupling a gap in r²SCAN is usually too narrow, so it needn't be nearer the real one than the gap without."], "values": {"r²SCAN_gap_without_the_coupling_eV": 1.93, "r²SCAN_gap_with_the_coupling_eV": 1.34, "valence_top_at": "near k = (0, 0, 0.48)", "conduction_bottom_at": "Γ", "valence_split_off_energy_eV": 1.82, "valence_spin_splitting_meV": 4, "valence_spin_splitting_coefficient_α_eV_Å": 0.08, "conduction_spin_splitting_meV": 0, "conduction_spin_splitting_coefficient_α_eV_Å": "under 0.05"}, "structure": {"cell": {"a": 4.294, "c": 4.568}, "sites": [["La", "1a", 0, 0, 0], ["H", "1c", "1/3", "2/3", 0], ["Po", "1f", "2/3", "1/3", 0.5]], "relaxed_in": "r²SCAN", "starting_structure": "a guess, made by putting other elements into another crystal's structure, with its cell estimated from like compounds, by learned potentials and a fit to DFT's volumes"}, "ground_state": {"method": "r²SCAN", "program": "dft", "energy_above_hull_meV_per_atom": 0, "magnetic_order": "none"}, "notes_on_the_results": {"notes": ["Without the coupling, the valence edge at A has three levels within 118 meV. With it, the second pair of levels there lies 293 meV lower than the first, and the third 1.97 eV lower. That fits one threefold level which the crystal field has split, with a split-off energy of 1.82 eV, though the levels' orbitals weren't examined.", "Without the coupling, the conduction edge isn't a threefold level that lies clear of the other bands, so it gets no split-off energy.", "Spins at the valence edge: the band's two branches lie 3.6 meV apart. The edge lies 0.021 Å⁻¹ from A, where time reversal makes them meet, and under 1 meV higher than the band there. Near A they part by 2αk, with a linear coefficient α of 0.08 eV Å along [0 0 1] and next to nothing across it. The two branches carry next to no spin.", "Spins at the conduction edge: the band's two branches lie within 1 meV of each other. Near Γ they have no splitting that is linear in k, or one with a coefficient under 0.05 eV Å."]}, "run_times": {"this_property": ["r²SCAN+SOC single point with band energies (3 atoms, 135 k-points, with a search for the band edges over many further k-points): 57 s on 4 vCPUs (Intel Xeon)."]}}